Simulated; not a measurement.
{"reaction": "[Sr(C₂O₄)(H₂O)₆] ⇌ [Sr(C₂O₄)(OH)(H₂O)₅]⁻ + H⁺", "what": "Loss of a proton from Sr(II) with 1 × oxalate, at a net charge of 0", "ligand": {"name": "oxalate", "as_a_neutral_molecule": "C₂H₂O₄", "SMILES_without_its_movable_protons,_and_with_its_donors_numbered": "[O-:1]C(=[O:2])C([O-:3])=[O:4]"}, "about": "An equilibrium in water at 25 °C and infinite dilution, of the sort that decides what wet etches, cleans and polishes dissolve and keep in solution. A complex here has one central atom, and is given in its lowest form found, with whatever number of bound waters that has. Ions and ligands are crossed to fill series, so many of these species would really precipitate, polymerise or react further, or form too slowly to be seen, and none of that is considered.", "series": ["Loss of a proton from M(II) with 1 × oxalate, at a net charge of 0", "Loss of a proton from Sr(II) with 1 × L, at a net charge of 0", "Loss of a proton from Sr(II) with n × oxalate, at a net charge of +2 − 2n", "Loss of a proton from Sr(II) with 1 × oxalate, at a net charge of q"], "method": {"solvent": "There are two models of the water, both inside a continuum. The fuller one gives each solute 12 explicit outer waters, beyond any that are bound to its centre. The other has no outer waters. The continuum has no hydrogen bonds, and hydrates small or highly charged ions too weakly, so without outer waters a reaction that neutralises charge is often too favourable by many powers of ten.", "structures": "The learned potential OrbMol-v2, with a cheap continuum and corrections from DFT, searched the number of bound waters, the donors, the protons' places, the shape and the conformation. The lowest forms were then relaxed in B3LYP-D4 by PySCF, in C-PCM water with SMD's radii, with def2-SVP on H to F, def2-TZVP on heavier atoms (less the main groups' f functions), and diffuse functions on N, chalcogens and halogens. They were ranked by their free energy in ωB97M-V, the main method, less 8 kJ/mol for each bound water, which is our estimate of its gain from outer waters. The lowest was given outer waters, as were any close second and any likely form with one or two more bound waters, which may last only among outer ones. The lowest of those was then taken, by that method and the potential's vibrations, or by DFT's own where those were in doubt. It's used in every method. The model with no outer waters uses the form from which that cluster was begun, which needn't be its own lowest. Except under its clusters, a species is described below as it is with no outer waters.", "outer_waters": "The learned potential searched about 250 arrangements of the outer waters on that form, and B3LYP-D4 relaxed the whole of the likeliest cluster in which the solute keeps its protons and ligands. Its vibrations are from one-sided differences of DFT's forces, less the potential's estimate of their anharmonic error. A solute X has the chemical potential of X(H₂O)₁₂, less that of (H₂O)₁₂ at a twelfth of the liquid's concentration. One minimum so stands for the liquid's many arrangements. Bound waters may come off as it relaxes, which leaves more than 12 outer ones, and those further ones are subtracted at water's own chemical potential. The solute's conformation isn't searched again among the waters, so it may keep an inner hydrogen bond that they would really open. A free ligand, or an ion with only water's ligands, usually has the mean of two or three independent searches. Any CCSD(T) value with outer waters is ωB97M-V's, plus what CCSD(T) changes in the reaction without them, in which each proton is for this counted as H₃O⁺ less H₂O. There is none if a species has another form among the waters.", "free_energies": "All methods share the terms for nuclear motion: a rigid rotor with B3LYP-D4's unscaled harmonic vibrations, from differences of its forces, with Grimme's free-rotor entropy for modes under about 100 cm⁻¹. Small imaginary wavenumbers, which waters' nearly free turns often give, count as real. The terms include the spin's multiplicity and the symmetry number, which for a complex and its clusters is that of its donors on the nearest ideal polyhedron, halved if it's chiral and its ligand isn't. A linear complex has the whole molecule's, if that is larger. Other forms, conformers and orbital degeneracy aren't counted. Solutes are at 1 mol/L, and water is the pure liquid.", "energies": "Final energies are single points by PySCF, in the def2-TZVPD basis with density fitting, in SMD's continuum of water at 25 °C, with SMD18's radii for Br and I and at least 2 Å for each metal. Elements past Kr have def2's scalar-relativistic core potentials, and there is no other relativity, no spin–orbit coupling and no counterpoise correction. The second continuum is C-PCM, with 1.2 times the van der Waals radii (1.32 Å for H, and at least 2.4 Å for metals) and no surface tensions. The values in a vacuum are on the same structures. There most ions with two or more negative charges don't bind their last electrons, which only the basis holds in.", "water": "With outer waters, a water molecule's chemical potential is the step from (H₂O)₁₂ to (H₂O)₁₃, by the means of about 16 searches of each. Without them, it's that of one molecule in the continuum, at 55.34 mol/L.", "protons": "With outer waters, the proton's chemical potential is calculated, as the step from (H₂O)₁₂ to H⁺(H₂O)₁₂. Without them it isn't calculated: its hydration free energy is −1112.5 kJ/mol, which Tissandier and colleagues derived from measurements (as given by Kelly, Cramer and Truhlar, J. Phys. Chem. B 111, 408).", "properties": "Charges, spins and Wiberg's bond orders are of ωB97M-V's orbitals in SMD, in intrinsic atomic orbitals that are built on the free atoms' Hartree–Fock orbitals. The frontier levels are that calculation's too, where the lowest empty one is often a diffuse state, and the dipole is about the centre of mass.", "tests": "Of 464 species that were searched again with twice the starts, 13 came out over 14 kJ/mol lower with outer waters, which is 2.5 powers of ten in a constant, and 13 as much higher. The largest fall was 25 kJ/mol. Of 925 searches of outer waters on ions that had several, 1 ended over 25 kJ/mol above their middle one, or the lower of two. Such a stray is left out, but wouldn't be noticed in a complex with a ligand, which nearly always has only one. In 189 reactions with no outer waters, ωB97M-V/def2-QZVPPD was 2.9 kJ/mol from the main method on average (4.2% of their free energies' mean size). In 189 reactions with no outer waters, ωB97M-V by Psi4 was 0.9 kJ/mol from the main method on average (1.3% of their free energies' mean size).", "runs": "The runs below include those on rival forms, whose warnings needn't apply to the forms that are used."}, "results": [{"model": "with 12 outer waters", "equation": "[Sr(C₂O₄)(H₂O)₆] ⇌ [Sr(C₂O₄)(OH)(H₂O)₅]⁻ + H⁺", "known_error": "Against 183 pKa values of complexes and oxoacids that were measured, or follow from measured constants, ωB97M-V's values with 12 outer waters were 1.6 powers of ten off on average (26% of their mean size), with a mean error of −0.3. The other methods' average misses were: PBE0-D3(BJ) 2.2, r²SCAN-D4 2.6, CCSD(T) 2.1 (on 81). Between like-charged cases that differ only in the ion or the ligand, the 1548 changes were off by 55% of their measured mean size, and 90% of the 1221 of a power of ten or more had the right sign. Within one oxidation state, the 563 changes were off by 80% of their measured mean size, and 85% of the 362 of a power of ten or more had the right sign. The check of ωB97M-V, whose marks were 2 powers of ten, 50% and 85%, was missed. For the 50 with this case's charges, the mean error was −1.0, with a standard deviation of 2.2. For the 4 with this ion, the mean error was +0.3. Too few have this ligand to give an error for those.", "scatter": "Independent searches of one solute's outer waters scatter by about 6 kJ/mol, which here is a standard deviation of about 1.4 in the value.", "pKa": {"ωB97M-V": 11.6, "PBE0-D3(BJ)": 11.5, "r²SCAN-D4": 9.6}, "agreement": "The 3 methods agree in sign, and span 2.0, or 17% of ωB97M-V's value. They share the structures and the model of the water, whose errors aren't in that spread."}, {"model": "with no outer waters", "equation": "[Sr(C₂O₄)(H₂O)₆] ⇌ [Sr(C₂O₄)(OH)(H₂O)₅]⁻ + H⁺", "known_error": "Against 184 pKa values of complexes and oxoacids that were measured, or follow from measured constants, ωB97M-V's values with no outer waters were 3.7 powers of ten off on average (61% of their mean size), with a mean error of −1.6. The other methods' average misses were: PBE0-D3(BJ) 3.7, r²SCAN-D4 3.6, LC-ωPBE-D3(BJ) 3.8, CCSD(T) 4.3 (on 98). Between like-charged cases that differ only in the ion or the ligand, the 1583 changes were off by 91% of their measured mean size, and 87% of the 1256 of a power of ten or more had the right sign. Within one oxidation state, the 564 changes were off by 118% of their measured mean size, and 85% of the 363 of a power of ten or more had the right sign. The check of ωB97M-V, whose marks were 2 powers of ten, 50% and 85%, was missed. For the 51 with this case's charges, the mean error was −1.4, with a standard deviation of 3.9. For the 4 with this ion, the mean error was −0.3. Too few have this ligand to give an error for those.", "pKa": {"ωB97M-V": 15.8, "PBE0-D3(BJ)": 17.8, "r²SCAN-D4": 16.3, "LC-ωPBE-D3(BJ)": 18.6}, "agreement": "The 4 methods agree in sign, and span 2.8, or 18% of ωB97M-V's value. They share the structures and the model of the water, whose errors aren't in that spread.", "in_another_continuum": {"ωB97M-V in C-PCM": 16.6}}], "free_energy's_parts_kJ_per_mol": {"ωB97M-V energy in a vacuum": 1306.8, "ωB97M-V SMD solvation": -56.9, "the protons' cited hydration": -1112.5, "B3LYP-D4 nuclear motion, with spin and symmetry": -47.0, "total with no outer waters": 90.4, "ωB97M-V change to the model with outer waters": -24.2, "total with 12 outer waters": 66.2}, "species": [{"species": "[Sr(C₂O₄)(H₂O)₆]", "spin": "singlet", "coordination_number": 8, "shape": "square antiprismatic", "bonds_to_the_centre": [{"donor": "carboxyl O of C₂O₄", "B3LYP-D4_lengths_Å": [2.533, 2.552], "ωB97M-V_bond_orders": [0.07, 0.06]}, {"donor": "H₂O", "B3LYP-D4_lengths_Å": [2.625, 2.631, 2.64, 2.646, 2.648, 2.649], "ωB97M-V_bond_orders": [0.05, 0.05, 0.05, 0.04, 0.05, 0.05]}], "ωB97M-V_charges_e": {"Sr": 1.77, "C₂O₄": -1.92, "H₂O, on average": 0.02}, "most_positive_proton": {"on": "O", "ωB97M-V_charge_e": 0.422, "B3LYP-D4_bond_length_Å": 0.97}, "ωB97M-V_levels_eV": {"highest filled": -9.31, "lowest empty": 0.394}, "ωB97M-V_dipole_D": 33.46, "ωB97M-V_SMD_solvation_energy_kJ_per_mol": -424.2, "B3LYP-D4_zero_point_energy_kJ_per_mol": 431.5, "symmetry_number": 1, "searched": {"relaxations by the learned potential": 660, "constitutions ranked by DFT": 82, "forms that DFT began to relax": 12}, "other_forms": [{"form": "[Sr(C₂O₄)(H₂O)₇]", "spin": "singlet", "shape": "square antiprismatic", "donors": {"carboxyl O of C₂O₄": 1, "H₂O": 7}, "free_energy_above_it_with_no_outer_waters_kJ_per_mol": {"ωB97M-V": 16.0, "PBE0-D3(BJ)": 12.9, "r²SCAN-D4": 9.1, "LC-ωPBE-D3(BJ)": 19.3}}, {"form": "[Sr(C₂O₄)(H₂O)₆]", "spin": "singlet", "shape": "capped octahedral", "donors": {"carboxyl O of C₂O₄": 1, "H₂O": 6}, "free_energy_above_it_with_no_outer_waters_kJ_per_mol": {"ωB97M-V": 13.8, "PBE0-D3(BJ)": 5.5, "r²SCAN-D4": 7.3, "LC-ωPBE-D3(BJ)": 11.4}}], "B3LYP-D4_harmonic_wavenumbers_cm⁻¹": "20 29 32 39 50 62 67 70 75 79 80 87 88 97 101 108 116 118 128 134 158 163 172 176 183 189 194 204 209 217 222 225 237 263 332 339 349 354 362 365 384 464 501 566 761 866 884 1343 1454 1576 1577 1577 1578 1579 1585 1620 1626 3769 3769 3769 3770 3770 3771 3845 3847 3847 3849 3849 3850", "B3LYP-D4_atoms_Å": "Sr 0.000 0.000 0.000; O -0.743 -2.245 0.958; C -1.481 -2.318 1.984; O -1.878 -3.369 2.530; C -1.931 -0.938 2.615; O -1.519 0.104 2.025; O -2.650 -0.967 3.635; O -1.687 1.992 -0.430; O 0.827 1.151 -2.237; O 1.202 2.203 0.791; O -1.678 -0.957 -1.777; O 1.613 -1.733 -1.169; O 1.908 -0.522 1.761; H -1.670 -1.904 -1.987; H 0.951 3.063 0.421; H -1.839 2.342 -1.321; H 1.553 1.794 -2.209; H 1.661 -1.778 -2.137; H 1.907 -1.413 2.145; H 2.160 2.258 0.930; H -2.568 1.942 -0.028; H 1.994 0.072 2.523; H 0.980 0.641 -3.047; H -1.864 -0.515 -2.620; H 1.562 -2.658 -0.882", "forms_compared_with_outer_waters": {"about": "Each is from its own search, and as DFT left it. Their free energies are by ωB97M-V and the learned potential's vibrations, and are unsure by about 10 kJ/mol. ", "forms": [{"form": "[Sr(C₂O₄)(H₂O)₆]", "spin": "singlet", "shape": "dodecahedral", "donors": {"carboxyl O of C₂O₄": 2, "H₂O": 6}, "free_energy_kJ_per_mol": 0}, {"form": "[Sr(C₂O₄)(H₂O)₇]", "spin": "singlet", "shape": "square antiprismatic", "donors": {"carboxyl O of C₂O₄": 1, "H₂O": 7}, "free_energy_kJ_per_mol": 6}]}, "its_clusters_with_outer_waters": [{"hydrogen_bonds_given_to_the_outer_waters": 12, "hydrogen_bonds_taken_from_them": 9, "ωB97M-V_charge_on_them_e": 0.12, "B3LYP-D4_bonds_to_the_centre_Å": {"carboxyl O of C₂O₄": [2.583, 2.588], "H₂O": [2.663, 2.674, 2.68, 2.681, 2.686, 2.721]}, "ωB97M-V_chemical_potential_less_that_with_no_outer_waters_kJ_per_mol": 2.8}], "the_first_cluster's_B3LYP-D4_atoms_Å": "Sr 0.000 0.000 0.000; O -0.037 -2.257 1.265; C 0.123 -2.102 2.503; O 0.915 -2.760 3.231; C -0.695 -0.951 3.169; O -0.895 0.059 2.422; O -1.088 -1.093 4.341; O -1.993 1.853 -0.011; O 0.446 1.383 -2.253; O 1.077 2.280 0.926; O -2.124 -0.897 -1.334; O 1.002 -1.789 -1.716; O 2.549 -0.405 0.723; H -1.912 -1.675 -1.907; H 0.401 2.973 1.119; H -2.375 1.908 -0.909; H 1.007 2.155 -2.025; H 1.537 -1.343 -2.412; H 2.798 -1.321 0.987; H 1.638 2.662 0.211; H -2.705 1.523 0.592; H 2.745 0.144 1.516; H 1.018 0.860 -2.858; H -2.372 -0.175 -1.951; H 1.566 -2.534 -1.387; O 2.466 -3.914 -0.839; H 3.277 -4.042 -1.353; H 2.771 -3.654 0.065; O -2.263 1.502 -2.774; H -2.599 1.861 -3.608; H -1.281 1.582 -2.804; O 2.675 1.328 2.878; H 3.459 1.886 2.986; H 2.068 1.825 2.270; O -1.019 4.016 1.294; H -0.965 4.808 0.739; H -1.494 3.343 0.745; O 2.536 -0.893 4.668; H 1.966 -1.569 4.248; H 2.517 -0.136 4.048; O -4.024 -1.551 0.530; H -4.888 -1.626 0.099; H -3.388 -1.338 -0.198; O 3.098 -2.969 1.633; H 2.343 -3.036 2.273; H 3.904 -3.149 2.139; O 2.504 3.024 -1.291; H 2.981 3.849 -1.461; H 3.167 2.293 -1.353; O 3.926 0.691 -1.350; H 3.507 0.236 -0.572; H 4.884 0.603 -1.235; O -1.177 -3.020 -2.763; H -0.306 -2.636 -2.487; H -1.210 -2.915 -3.726; O 2.405 -0.178 -3.434; H 2.828 -0.346 -4.289; H 3.114 0.115 -2.810; O -3.527 0.768 1.959; H -3.811 -0.064 1.513; H -2.636 0.547 2.314"}, {"species": "[Sr(C₂O₄)(OH)(H₂O)₅]⁻", "spin": "singlet", "coordination_number": 8, "shape": "distorted dodecahedral", "bonds_to_the_centre": [{"donor": "carboxyl O of C₂O₄", "B3LYP-D4_lengths_Å": [2.557, 2.575], "ωB97M-V_bond_orders": [0.06, 0.05]}, {"donor": "OH", "B3LYP-D4_lengths_Å": [2.489], "ωB97M-V_bond_orders": [0.07]}, {"donor": "H₂O", "B3LYP-D4_lengths_Å": [2.631, 2.639, 2.64, 2.692, 2.847], "ωB97M-V_bond_orders": [0.05, 0.05, 0.05, 0.04, 0.03]}], "ωB97M-V_charges_e": {"Sr": 1.78, "C₂O₄": -1.9, "H₂O, on average": -0.01, "OH": -0.81}, "most_positive_proton": {"on": "O", "ωB97M-V_charge_e": 0.422, "B3LYP-D4_bond_length_Å": 0.97}, "ωB97M-V_levels_eV": {"highest filled": -9.286, "lowest empty": 0.518}, "ωB97M-V_dipole_D": 22.26, "ωB97M-V_SMD_solvation_energy_kJ_per_mol": -481.2, "B3LYP-D4_zero_point_energy_kJ_per_mol": 400.3, "symmetry_number": 0.5, "searched": {"relaxations by the learned potential": 220, "constitutions ranked by DFT": 31, "forms that DFT began to relax": 9}, "other_forms": [{"form": "[Sr(C₂O₄)(OH)(H₂O)₆]⁻", "spin": "singlet", "shape": "square antiprismatic", "donors": {"carboxyl O of C₂O₄": 1, "H₂O": 6, "OH": 1}, "free_energy_above_it_with_no_outer_waters_kJ_per_mol": {"ωB97M-V": 15.4, "PBE0-D3(BJ)": 7.0, "r²SCAN-D4": 4.4, "LC-ωPBE-D3(BJ)": 15.6}}, {"form": "[Sr(C₂O₄)(OH)(H₂O)₄]⁻", "spin": "singlet", "shape": "capped trigonal prismatic", "donors": {"carboxyl O of C₂O₄": 2, "H₂O": 4, "OH": 1}, "free_energy_above_it_with_no_outer_waters_kJ_per_mol": {"ωB97M-V": 3.6, "PBE0-D3(BJ)": -3.7, "r²SCAN-D4": 1.9, "LC-ωPBE-D3(BJ)": -2.4}}], "B3LYP-D4_harmonic_wavenumbers_cm⁻¹": "6 24 32 39 44 51 57 61 68 75 81 84 93 99 109 119 123 148 156 164 181 195 201 206 215 223 226 233 235 267 308 318 328 333 335 358 361 463 489 498 547 570 761 866 884 1082 1343 1453 1564 1571 1580 1581 1584 1620 1628 2662 3696 3768 3769 3770 3823 3827 3828 3847 3847 3848", "B3LYP-D4_atoms_Å": "Sr 0.000 0.000 0.000; O -0.822 1.282 2.076; C -0.039 1.602 3.019; O -0.339 2.281 4.023; C 1.450 1.082 2.889; O 1.729 0.447 1.831; O 2.238 1.331 3.826; O -0.124 -2.046 1.664; O -0.008 0.168 -2.842; O 1.133 2.274 -0.686; O -2.131 1.603 -0.368; O -2.004 -1.579 -0.673; O 1.587 -1.258 -1.447; H 0.602 -2.087 2.306; H 1.357 2.907 0.014; H 0.713 -0.460 -2.475; H -3.005 1.246 -0.587; H -1.923 -2.544 -0.636; H 2.539 -1.129 -1.561; H -0.256 -2.963 1.378; H 0.789 2.817 -1.412; H -2.497 -1.404 -1.490; H -2.179 1.830 0.579; H -0.630 -0.398 -3.321", "forms_compared_with_outer_waters": {"about": "Each is from its own search, and as DFT left it. Their free energies are by ωB97M-V and the learned potential's vibrations, and are unsure by about 10 kJ/mol. ", "forms": [{"form": "[Sr(C₂O₄)(OH)(H₂O)₅]⁻", "spin": "singlet", "shape": "dodecahedral", "donors": {"carboxyl O of C₂O₄": 2, "H₂O": 5, "OH": 1}, "free_energy_kJ_per_mol": 0}, {"form": "[Sr(C₂O₄)(OH)(H₂O)₆]⁻", "spin": "singlet", "shape": "dodecahedral", "donors": {"carboxyl O of C₂O₄": 1, "H₂O": 6, "OH": 1}, "free_energy_kJ_per_mol": 2}]}, "its_clusters_with_outer_waters": [{"hydrogen_bonds_given_to_the_outer_waters": 11, "hydrogen_bonds_taken_from_them": 10, "ωB97M-V_charge_on_them_e": -0.27, "B3LYP-D4_bonds_to_the_centre_Å": {"carboxyl O of C₂O₄": [2.561, 2.648], "OH": [2.548], "H₂O": [2.653, 2.673, 2.675, 2.707, 2.757]}, "ωB97M-V_chemical_potential_less_that_with_no_outer_waters_kJ_per_mol": -28.4}], "the_first_cluster's_B3LYP-D4_atoms_Å": "Sr 0.000 0.000 0.000; O -0.248 0.806 2.418; C 0.594 1.665 2.806; O 0.340 2.667 3.509; C 2.064 1.437 2.302; O 2.190 0.598 1.363; O 2.981 2.093 2.842; O 0.302 -2.205 1.541; O -0.960 0.237 -2.574; O 1.089 2.267 -0.907; O -1.947 1.800 0.087; O -2.276 -1.402 -0.082; O 1.229 -1.716 -1.427; H -0.015 -2.248 2.478; H 2.058 2.188 -0.795; H -0.747 -0.605 -3.043; H -2.802 1.553 -0.302; H -1.973 -2.270 -0.429; H 1.923 -2.187 -0.937; H -0.127 -2.944 1.071; H 0.981 2.344 -1.877; H -2.855 -0.994 -0.767; H -2.140 2.269 0.931; H -0.420 0.906 -3.049; O 0.033 -2.067 -3.743; H -0.541 -2.845 -3.681; H 0.576 -2.074 -2.899; O 1.018 1.821 -3.651; H 1.723 1.136 -3.517; H 1.218 2.281 -4.478; O -3.919 -1.348 2.107; H -4.113 -2.255 2.388; H -3.323 -1.444 1.323; O 5.403 2.328 1.507; H 5.147 2.038 0.612; H 4.565 2.218 2.018; O -0.670 -3.527 -0.761; H -0.706 -4.296 -1.347; H 0.060 -2.936 -1.110; O -2.267 -0.123 3.965; H -1.600 0.342 3.403; H -2.900 -0.520 3.321; O -0.537 -2.240 4.142; H -1.024 -3.043 4.380; H -1.210 -1.510 4.172; O -2.261 3.214 2.506; H -2.914 2.757 3.058; H -1.400 3.044 2.954; O 2.964 -2.729 0.943; H 2.040 -2.559 1.242; H 3.068 -3.690 1.000; O 2.754 -0.104 -2.823; H 3.285 -0.643 -3.427; H 2.164 -0.758 -2.308; O 3.825 1.338 -0.690; H 3.355 0.940 0.081; H 3.575 0.783 -1.463; O -3.560 0.262 -1.856; H -4.193 0.038 -2.554; H -2.679 0.343 -2.300"}], "run_times": ["a search by a learned potential (OrbMol-v2, with a cheap continuum), with single points by B3LYP-D4 in C-PCM water in PySCF (31 atoms): 654 s on 16 vCPUs (AMD EPYC).", "relaxation of the likeliest forms by B3LYP-D4 in C-PCM water, in PySCF, 3 runs (27 to 28 atoms): 603 to 2,427 s each on 16 vCPUs (AMD EPYC).", "a search by a learned potential (OrbMol-v2, with a cheap continuum), with single points and forces by B3LYP-D4 in C-PCM water in PySCF, 3 runs (28 to 31 atoms): 682 to 918 s each on 16 vCPUs (AMD EPYC).", "a search by a learned potential (OrbMol-v2, with a cheap continuum), with single points by B3LYP-D4 in C-PCM water in PySCF (3 atoms): 18 s on 8 vCPUs (AMD EPYC).", "relaxation of the likeliest forms by B3LYP-D4 in C-PCM water, in PySCF (3 atoms): 17 s on 4 vCPUs (AMD EPYC).", "vibrations by B3LYP-D4 in C-PCM water, in PySCF (3 atoms): 5 s on 4 vCPUs (AMD EPYC).", "def2-TZVPD single points in PySCF, in four functionals in SMD water, and in ωB97M-V also in C-PCM and a vacuum, 8 runs (3 to 25 atoms): 11 to 1,086 s each on 4 vCPUs (AMD EPYC).", "def2-TZVPD single points in PySCF, in four functionals in SMD water, and in ωB97M-V also in C-PCM and a vacuum, 4 runs (27 to 28 atoms): 689 to 846 s each on 8 vCPUs (AMD EPYC).", "vibrations by B3LYP-D4 in C-PCM water, in PySCF, 6 runs (21 to 28 atoms): 502 to 1,327 s each on 16 vCPUs (AMD EPYC, Intel Xeon).", "a search of outer waters by a learned potential (OrbMol-v2, with a cheap continuum), 4 runs (60 to 64 atoms): 819 to 1,805 s each on 32 vCPUs (AMD EPYC, Intel Xeon).", "relaxation with outer waters by B3LYP-D4 in C-PCM water, in PySCF, 4 runs (60 to 64 atoms): 689 to 2,057 s each on 32 vCPUs (AMD EPYC).", "def2-TZVPD single points in PySCF, in three functionals in SMD water, 4 runs (60 to 64 atoms): 945 to 1,428 s each on 32 vCPUs (AMD EPYC, Intel Xeon).", "vibrations with outer waters by B3LYP-D4 in C-PCM water, in PySCF, 6 runs (60 to 61 atoms): 2,078 to 2,888 s each on 32 vCPUs (AMD EPYC, Intel Xeon)."]}